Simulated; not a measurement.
{"material": "amorphous SiO₂/largely crystalline HfO₂ with an oxide layer of 50% Eu and 50% Rb", "family": "dipole layers between amorphous silica and largely crystalline hafnia", "design": {"dopant": "Eu", "codopant": "Rb", "share": 50}, "added_cations_1e14_per_cm2": {"Eu": 3.63, "Rb": 3.63}, "method": "Learned potentials made this structure. NEP89 quenched the two films, and PET-MAD relaxed them, and then, with every mass set to 25 u, melted the middle of the stack at 5000 K, held it at 3200 K for 4.5 ps, cooled it to 1400 K in 9 ps and then to 100 K, and relaxed it. r²SCAN in VASP at 420 eV (PAW, Γ point, dipole correction) then relaxed it for up to 12 steps, towards 0.12 eV/Å. Atoms tagged 0 stayed where the potentials put them, and those tagged 2 moved as one body. A threshold shift is the vacuum step of a blank, which is the same stack with a layer of HfO₂, less this stack's. The learned potential is poor for open 4f shells, so it melted Y in place of Eu, and only the DFT relaxation tells the two apart. There Eu is trivalent, with its 4f electrons held in the core, so their levels are left out of the gap. Our DFT code has no PAW file of Eu, Gd or Yb with 4f in the core, so VASP calculated these cells. The undoped ones are our DFT code's.", "check_against_measurements": "This method missed its check: for six elements, differences between mean shifts were 0.32 V off, where 0.25 was allowed and predicting no change gives 0.44. That supports a large change's direction, and not its size. The other quantities are unchecked. No measured shift was compared for Eu. No measured shift was compared for Rb.", "limits": "There is no silicon channel, gate metal or fixed charge, and the layer was put at the interface by hand. The potentials have no explicit long-range electrostatics. PET-MAD's energies favour large dipoles more than r²SCAN's do, so it probably exaggerates differences between layers. The slab's free faces can set its gap. The melt's height is fixed by an assumed volume for each oxide, which the added thickness mostly repeats.", "note": "This is one small glass. Its step scatters from glass to glass by 0.6 to 1.2 V, depending on the layer, so only the mean of many is a prediction. A state's shares are of its weight inside VASP's PAW spheres, and another division would give other shares.", "zero_of_the_shifts": "The blank only adds HfO₂ to HfO₂, which should shift nothing, yet its vacuum step lies 0.26 ± 0.05 V from that of the stack with no layer, for an unknown cause. So the zero of these shifts is unsure by about that much, and those from the blank were mostly more negative than the measured ones.", "threshold_shift_of_all_cells_V": {"mean": -1.35, "standard_error": 0.097, "cells": 124, "mean_from_the_stack_with_no_layer": -1.085}, "r2SCAN": {"vacuum_step_hafnia_less_silica_eV": 1.006, "slab_gap_eV": 2.806, "highest_filled_state_shares": {"O": 0.9, "Si": 0.0, "Hf": 0.06, "Rb": 0.0, "Eu": 0.05}, "lowest_empty_state_shares": {"O": 0.58, "Si": 0.34, "Hf": 0.0, "Rb": 0.02, "Eu": 0.06}, "threshold_shift_V": -2.013, "largest_force_left_eV_per_angstrom": 0.162, "dopants": {"Eu": {"effective_coordination_number": 4.29, "oxygen_bond_angstrom": 2.236, "share_of_its_oxygens_on_Si": 0.33, "share_of_its_oxygens_on_Hf": 0.53}, "Rb": {"effective_coordination_number": 4.42, "oxygen_bond_angstrom": 2.912, "share_of_its_oxygens_on_Si": 0.56, "share_of_its_oxygens_on_Hf": 0.44}}, "Si_O_Si_bridges": 42, "oxygens_on_one_Si": 10, "O_O_bonds": 0}, "structure_from_the_learned_potentials": {"cell_angstrom": [10.5, 10.5, 30.0], "elements": "O Si O Si O O O O O O Si O Si O O O O Si O Si O O O Si O O Si O O O O Si Si Si O O Si O Si O O O O O O O Si Si Si O Si O Si Si O Si O O O O Si O Si Si O O O O O O Si O O Hf O O Hf Hf Hf Hf O Hf O O Hf O Hf Hf Hf Hf O Hf O O O Hf O O Hf Hf O O O O O O O O O O O Hf Hf O O O O O Hf O Hf Hf O Hf Hf O O O Hf O O O O O O O Hf O O O O O O O Rb O Eu O O O Rb Eu Rb Eu O O Eu Rb O O", "tags": "0111001110100100101001000110011000001110001100011101000001111011111110112112122221121222211112211221122221221212112122212112111222211211111212111111111111111111", "positions_angstrom": [[3.092, 1.121, 7.848], [0.375, 9.634, 10.498], [5.246, 6.045, 10.131], [6.336, 9.331, 11.309], [2.183, 6.984, 6.057], [3.866, 6.94, 8.098], [1.766, 2.174, 9.907], [10.16, 8.254, 10.059], [3.87, 2.306, 11.482], [9.058, 6.115, 8.766], [5.035, 1.379, 12.057], [5.565, 9.463, 7.69], [1.804, 0.98, 8.814], [0.162, 5.835, 10.816], [3.583, 2.873, 6.034], [0.832, 9.074, 6.696], [9.192, 3.74, 10.729], [8.568, 6.41, 7.256], [1.708, 10.072, 9.677], [7.041, 9.083, 8.251], [3.903, 4.361, 8.331], [9.358, 7.972, 16.049], [1.005, 6.893, 8.369], [4.42, 4.039, 6.817], [9.868, 6.897, 6.366], [5.66, 8.282, 12.281], [8.646, 0.63, 11.44], [9.535, 0.22, 5.687], [8.294, 2.97, 8.317], [1.657, 1.45, 12.534], [5.282, 0.115, 11.116], [8.001, 0.454, 6.22], [0.483, 0.132, 6.422], [3.167, 1.306, 6.243], [6.786, 10.088, 5.482], [8.024, 4.979, 6.633], [1.77, 5.492, 11.424], [7.843, 5.908, 11.233], [9.204, 5.089, 11.657], [7.524, 7.674, 7.498], [7.779, 2.079, 6.042], [0.487, 0.898, 7.869], [6.87, 8.878, 9.837], [9.592, 5.043, 13.143], [7.997, 10.326, 7.749], [5.934, 3.531, 7.024], [3.774, 6.914, 6.453], [7.967, 3.071, 9.907], [2.236, 2.452, 11.429], [5.691, 1.582, 13.425], [7.532, 3.424, 6.965], [6.594, 3.886, 10.163], [3.947, 5.738, 9.204], [5.308, 9.598, 6.093], [4.627, 8.132, 5.742], [0.841, 7.464, 6.845], [4.285, 0.281, 5.675], [7.661, 1.68, 10.698], [7.69, 9.947, 12.007], [0.668, 9.591, 12.084], [0.497, 0.417, 13.056], [4.343, 5.45, 5.989], [10.344, 6.794, 9.461], [6.339, 5.23, 11.056], [5.673, 5.027, 12.488], [2.285, 6.471, 12.532], [1.782, 3.942, 11.847], [2.626, 5.697, 10.095], [9.694, 0.22, 10.277], [1.712, 0.873, 5.611], [0.384, 3.332, 17.052], [9.529, 1.128, 12.707], [3.781, 3.119, 22.511], [6.525, 8.486, 18.895], [9.709, 3.998, 16.206], [8.981, 8.366, 24.466], [1.434, 8.342, 19.121], [10.278, 3.114, 24.094], [2.367, 8.367, 22.993], [5.03, 3.115, 24.095], [6.502, 10.115, 22.703], [6.579, 1.388, 19.339], [5.287, 6.49, 18.701], [9.03, 6.614, 22.508], [9.233, 10.055, 20.326], [8.981, 1.368, 24.465], [10.278, 6.614, 24.093], [10.279, 10.114, 24.094], [7.615, 1.365, 22.99], [1.413, 4.918, 19.182], [2.647, 8.351, 20.825], [4.02, 3.112, 20.414], [5.361, 3.025, 18.76], [9.03, 10.114, 22.508], [3.732, 8.368, 24.469], [6.586, 4.792, 18.944], [0.011, 3.341, 18.703], [3.732, 4.871, 24.47], [2.366, 4.868, 22.994], [4.096, 6.567, 20.407], [5.155, 4.823, 20.587], [0.922, 4.865, 24.516], [3.732, 1.368, 24.468], [8.982, 4.866, 24.466], [1.253, 6.617, 22.705], [1.89, 8.369, 17.058], [9.032, 3.115, 22.507], [6.175, 8.364, 24.514], [0.9, 1.768, 17.01], [6.503, 3.114, 22.705], [10.422, 4.893, 20.635], [5.029, 10.114, 24.095], [1.382, 1.323, 19.092], [7.9, 8.401, 20.835], [6.174, 1.364, 24.516], [7.908, 6.75, 18.839], [1.252, 3.115, 22.706], [1.253, 10.117, 22.706], [7.616, 4.865, 22.99], [5.173, 1.417, 20.794], [2.365, 1.366, 22.994], [9.241, 6.646, 20.388], [10.424, 8.344, 20.546], [7.615, 8.365, 22.991], [4.016, 10.154, 20.403], [2.646, 4.896, 20.855], [2.622, 1.34, 20.87], [3.781, 10.116, 22.51], [5.029, 6.614, 24.094], [6.502, 6.614, 22.703], [3.781, 6.618, 22.51], [7.881, 4.888, 20.754], [0.109, 9.995, 18.638], [0.924, 8.365, 24.518], [7.897, 1.331, 20.896], [2.597, 10.165, 18.954], [9.23, 3.172, 20.382], [7.857, 10.176, 18.832], [0.082, 6.541, 18.679], [0.924, 1.364, 24.518], [5.35, 10.333, 18.853], [6.174, 4.864, 24.516], [5.147, 8.367, 20.43], [2.572, 3.056, 19.01], [7.154, 9.399, 14.862], [7.019, 4.99, 17.031], [8.909, 6.081, 16.964], [2.708, 6.595, 18.876], [1.567, 4.479, 17.093], [0.583, 0.0, 14.549], [4.03, 3.384, 16.332], [4.408, 6.676, 13.091], [0.994, 6.169, 14.885], [0.215, 9.573, 16.431], [10.373, 1.373, 20.419], [5.874, 8.448, 17.043], [4.008, 7.383, 16.996], [7.674, 3.43, 14.516], [7.864, 3.02, 18.931], [4.049, 6.498, 15.102]]}, "structure_after_r2SCAN": {"cell_angstrom": [10.5, 10.5, 30.0], "elements": "O Si O Si O O O O O O Si O Si O O O O Si O Si O O O Si O O Si O O O O Si Si Si O O Si O Si O O O O O O O Si Si Si O Si O Si Si O Si O O O O Si O Si Si O O O O O O Si O O Hf O O Hf Hf Hf Hf O Hf O O Hf O Hf Hf Hf Hf O Hf O O O Hf O O Hf Hf O O O O O O O O O O O Hf Hf O O O O O Hf O Hf Hf O Hf Hf O O O Hf O O O O O O O Hf O O O O O O O Rb O Eu O O O Rb Eu Rb Eu O O Eu Rb O O", "tags": "0111001110100100101001000110011000001110001100011101000001111011111110112112122221121222211112211221122221221212112122212112111222211211111212111111111111111111", "positions_angstrom": [[3.092, 1.121, 7.848], [0.448, 9.617, 10.564], [5.303, 6.005, 10.051], [6.375, 9.374, 11.306], [2.183, 6.984, 6.057], [3.866, 6.94, 8.098], [1.778, 2.178, 9.892], [10.242, 8.229, 10.122], [3.916, 2.342, 11.43], [9.058, 6.115, 8.766], [5.123, 1.465, 12.007], [5.565, 9.463, 7.69], [1.804, 0.98, 8.814], [0.179, 5.811, 10.807], [3.583, 2.873, 6.034], [0.832, 9.074, 6.696], [9.234, 3.746, 10.713], [8.568, 6.41, 7.256], [1.739, 10.067, 9.67], [7.041, 9.083, 8.251], [3.903, 4.361, 8.331], [9.333, 8.33, 16.246], [1.005, 6.893, 8.369], [4.42, 4.039, 6.817], [9.868, 6.897, 6.366], [5.656, 8.325, 12.237], [8.718, 0.619, 11.49], [9.535, 0.22, 5.687], [8.294, 2.97, 8.317], [1.738, 1.452, 12.517], [5.355, 0.179, 11.084], [8.001, 0.454, 6.22], [0.483, 0.132, 6.422], [3.167, 1.306, 6.243], [6.786, 10.088, 5.482], [8.024, 4.979, 6.633], [1.772, 5.501, 11.459], [7.861, 5.891, 11.227], [9.222, 5.075, 11.669], [7.524, 7.674, 7.498], [7.779, 2.079, 6.042], [0.487, 0.898, 7.869], [6.904, 8.895, 9.833], [9.623, 5.063, 13.151], [7.997, 10.326, 7.749], [5.934, 3.531, 7.024], [3.774, 6.914, 6.453], [7.999, 3.058, 9.926], [2.282, 2.459, 11.41], [5.833, 1.705, 13.342], [7.532, 3.424, 6.965], [6.619, 3.847, 10.236], [3.947, 5.738, 9.204], [5.308, 9.598, 6.093], [4.627, 8.132, 5.742], [0.841, 7.464, 6.845], [4.285, 0.281, 5.675], [7.759, 1.655, 10.696], [7.738, 9.942, 12.02], [0.767, 9.598, 12.147], [0.601, 0.439, 13.122], [4.343, 5.45, 5.989], [10.354, 6.781, 9.479], [6.341, 5.237, 11.072], [5.654, 5.104, 12.5], [2.221, 6.462, 12.605], [1.809, 3.941, 11.81], [2.664, 5.755, 10.148], [9.763, 0.189, 10.329], [1.712, 0.873, 5.611], [0.342, 3.747, 17.341], [9.612, 1.095, 12.753], [3.736, 3.546, 22.801], [6.463, 8.9, 19.223], [9.691, 4.333, 16.402], [8.936, 8.792, 24.755], [1.378, 8.761, 19.438], [10.233, 3.541, 24.384], [2.322, 8.794, 23.283], [4.985, 3.542, 24.385], [6.457, 10.542, 22.993], [6.517, 1.802, 19.666], [5.243, 6.893, 19.027], [8.985, 7.04, 22.798], [9.174, 10.48, 20.635], [8.936, 1.794, 24.755], [10.233, 7.041, 24.383], [10.234, 10.54, 24.384], [7.57, 1.791, 23.28], [1.35, 5.342, 19.503], [2.591, 8.782, 21.116], [3.958, 3.531, 20.721], [5.285, 3.44, 19.063], [8.985, 10.54, 22.798], [3.687, 8.794, 24.759], [6.521, 5.197, 19.265], [-0.086, 3.799, 18.966], [3.687, 5.298, 24.759], [2.321, 5.294, 23.284], [4.037, 6.979, 20.72], [5.099, 5.23, 20.886], [0.877, 5.292, 24.806], [3.687, 1.795, 24.758], [8.936, 5.293, 24.756], [1.208, 7.043, 22.994], [1.833, 8.751, 17.357], [8.987, 3.542, 22.797], [6.13, 8.791, 24.803], [0.909, 2.195, 17.296], [6.458, 3.541, 22.995], [10.37, 5.303, 20.933], [4.984, 10.541, 24.384], [1.33, 1.715, 19.418], [7.849, 8.826, 21.127], [6.129, 1.791, 24.806], [7.859, 7.189, 19.151], [1.207, 3.542, 22.996], [1.208, 10.544, 22.995], [7.571, 5.291, 23.28], [5.105, 1.842, 21.097], [2.32, 1.793, 23.284], [9.184, 7.079, 20.705], [10.367, 8.781, 20.843], [7.57, 8.792, 23.28], [3.96, 10.57, 20.707], [2.596, 5.315, 21.148], [2.561, 1.753, 21.152], [3.736, 10.543, 22.8], [4.984, 7.041, 24.384], [6.457, 7.041, 22.993], [3.736, 7.044, 22.799], [7.832, 5.321, 21.036], [0.069, 10.425, 18.946], [0.878, 8.792, 24.807], [7.85, 1.749, 21.194], [2.554, 10.584, 19.238], [9.17, 3.597, 20.686], [7.8, 10.587, 19.154], [0.046, 6.98, 19.024], [0.878, 1.791, 24.808], [5.302, 10.745, 19.18], [6.129, 5.29, 24.806], [5.078, 8.778, 20.724], [2.485, 3.476, 19.327], [7.052, 9.441, 15.003], [6.972, 5.405, 17.349], [8.934, 6.45, 17.305], [2.649, 7.007, 19.197], [1.494, 4.936, 17.391], [0.77, 0.122, 14.632], [3.762, 3.39, 16.748], [4.37, 6.788, 13.209], [0.888, 6.463, 14.989], [0.191, 9.979, 16.674], [10.31, 1.811, 20.7], [5.828, 8.84, 17.352], [3.962, 7.714, 17.254], [7.565, 3.83, 14.82], [7.789, 3.432, 19.255], [4.07, 6.848, 15.254]]}, "run_times": ["melt and quench of 2 cells with the learned potential PET-MAD, 64 runs (160 atoms): 1,997 to 6,272 s each on 4 vCPUs (AMD EPYC, Intel Xeon).", "r²SCAN relaxation in VASP, 124 runs (160 atoms): 859 to 5,820 s each on 16 vCPUs (AMD EPYC, Intel Xeon).", "HSE06 single point in VASP, 4 runs (160 atoms): 1,174 to 1,704 s each on 16 vCPUs (AMD EPYC).", "r²SCAN relaxation in VASP, with no result as it passed its time limit: 24,004 s on 16 vCPUs (AMD EPYC)."]}